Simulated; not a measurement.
{"formula": "V6SiSb", "space_group": "Pm-3", "property": "Mössbauer parameters", "of": {"nucleus": "121Sb"}, "method": {"name": "r²SCAN", "program": "dft", "known_error": "In our tests its isomer shifts missed 16 measured ones by 0.5 mm/s on average, and its quadrupole couplings missed 83 measured ones of various elements, three of them Sb's, by 10% in the median."}, "notes": ["The parameters are for atoms at rest. Velocities are for the γ ray of 37.13 keV.", "The isomer shift is against InSb, from the density at the nucleus by a straight line that is fitted to the measured shifts of 16 sites. In our tests that line put InSb itself at +0.47 mm/s, and not at zero. How well it ranks similar crystals hasn't been tested.", "The values leave out spin–orbit coupling."], "structure": {"cell": {"a": 4.799}, "sites": [["V", "6f", 0.2365, 0, 0.5], ["Si", "1a", 0, 0, 0], ["Sb", "1b", 0.5, 0.5, 0.5]], "relaxed_in": "r²SCAN", "starting_structure": "a calculated one, made by putting other elements into a structure from the Materials Project or the Crystallography Open Database and relaxing it with the learned potential PET-OMat"}, "values": {"sites": {"Sb": {"isomer_shift_mm_per_s": 3.43, "quadrupole_coupling_mm_per_s": 0}}}, "ground_state": {"method": "r²SCAN", "program": "dft", "energy_above_hull_meV_per_atom": 25, "magnetic_order": "none"}, "notes_on_the_results": {"notes": ["By Löwdin's projections, Sb's valence shell holds 1.43 s and 3.82 p electrons. These counts move charge from anions to cations, so they compare only between sites with like neighbours, and to about 0.03 electron. In a few test crystals an s electron was worth about −19 mm/s of shift, and a p electron +1."]}, "run_times": {"this_property": ["r²SCAN single point with electric field gradients (8 atoms, 3,456 k-points): 8 s on 16 vCPUs (AMD EPYC).", "r²SCAN single point with electric field gradients (8 atoms, 13×13×13 k-mesh): 17 s on 4 vCPUs (AMD EPYC).", "r²SCAN single point (8 atoms, 864 k-points): 14 s on 4 vCPUs (AMD EPYC).", "Together these used 4.2 vCPU-minutes."]}}